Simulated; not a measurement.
{"formula": "Fe3VSb2(PO4)6", "space_group": "P1", "property": "band gap", "method": {"name": "HSE06, without phonons or spin–orbit coupling, but for the values that name the coupling", "program": "dft", "known_error": "In our tests on 44 magnetic insulators of 3d metals, HSE06 missed the measured gap, mostly an edge of absorption, by 0.7 eV on average, and was usually too wide."}, "notes": ["The least direct gap is taken within one spin.", "HSE06's band edges were sought on its k-mesh, at points where the ground state's bands lie at or near their edges, and where its own levels pointed to a narrower gap. So a place that symmetry doesn't fix is usually taken from those bands, and is only rough.", "HSE06 can hold up moments and open a false gap in a compound that is really a metal, as many with one d electron or a mixed valence are.", "That is with the moments along c, and is only an estimate, since a magnet's band edges may be other states in the two methods.", "Coordinates of k are in the reciprocal axes of the conventional cell.", "The remaining notes are on the crystal's structure and ground state.", "r²SCAN+U can choose the wrong magnetic order, or give one to a crystal that really has none.", "With a U, an order of the d orbitals can distort a crystal far more than it really does."], "caution": "The crystal's structure or ground state is in some doubt; see the notes after the results.", "values": {"band_gap_eV": 2.47, "gap_type": "between opposite spins", "valence_top_at": "near k = (0.12, 0.25, 0.2)", "conduction_bottom_at": "zone-boundary point k = (0, 0, 0.5)", "least_direct_gap_eV": 2.5, "least_direct_gap_at": "zone-boundary point k = (0, 0, 0.5)", "band_gap_with_spin_orbit_eV": 2.46, "sizes_of_the_largest_moments_within_atomic_spheres_μB": {"Fe": 4.13, "V": 1.55, "O": 0.11}}, "structure": {"cell": {"a": 8.583, "b": 8.584, "c": 8.904, "alpha": 118.64, "beta": 90.01, "gamma": 119.92}, "sites": [["Fe", "1a", 0, 0, 0], ["Fe", "1a", 0.1973, 0.3945, 0.5919], ["Fe", "1a", 0.4995, 0.0005, 0.4991], ["V", "1a", 0.6976, 0.3959, 0.0941], ["Sb", "1a", 0.3618, 0.7253, 0.0853], ["Sb", "1a", 0.8626, 0.7263, 0.5877], ["P", "1a", 0.0946, 0.8971, 0.2809], ["P", "1a", 0.3005, 0.8934, 0.7777], ["P", "1a", 0.3825, 0.4769, 0.2777], ["P", "1a", 0.5939, 0.4781, 0.7793], ["P", "1a", 0.8011, 0.1836, 0.2773], ["P", "1a", 0.884, 0.1864, 0.7798], ["O", "1a", 0.0688, 0.8929, 0.1089], ["O", "1a", 0.0711, 0.3363, 0.7692], ["O", "1a", 0.1111, 0.8875, 0.7842], ["O", "1a", 0.1515, 0.1054, 0.4522], ["O", "1a", 0.2139, 0.2849, 0.1076], ["O", "1a", 0.2605, 0.6938, 0.7659], ["O", "1a", 0.2673, 0.873, 0.2842], ["O", "1a", 0.3248, 0.885, 0.6048], ["O", "1a", 0.349, 0.4965, 0.4503], ["O", "1a", 0.4121, 0.6781, 0.2823], ["O", "1a", 0.433, 0.5051, 0.7712], ["O", "1a", 0.4576, 0.0946, 0.9476], ["O", "1a", 0.5602, 0.2815, 0.6063], ["O", "1a", 0.5638, 0.4877, 0.2648], ["O", "1a", 0.6049, 0.0175, 0.2832], ["O", "1a", 0.6434, 0.4917, 0.9499], ["O", "1a", 0.7201, 0.0483, 0.6077], ["O", "1a", 0.7754, 0.6735, 0.7852], ["O", "1a", 0.7794, 0.344, 0.2677], ["O", "1a", 0.8206, 0.0366, 0.105], ["O", "1a", 0.8518, 0.3105, 0.9515], ["O", "1a", 0.8973, 0.0097, 0.785], ["O", "1a", 0.926, 0.7067, 0.2723], ["O", "1a", 0.9541, 0.2983, 0.4477]], "relaxed_in": "r²SCAN+U (U = 2.5 eV on Fe and 1 eV on V)", "starting_structure": "a calculated one from the Materials Project"}, "ground_state": {"method": "r²SCAN+U", "program": "dft", "energy_above_hull_meV_per_atom": 41, "band_gap_eV": 1.24, "band_gap_with_spin_orbit_eV": 1.23, "magnetic_order": "ferrimagnetic"}, "notes_on_the_results": {"notes": ["The valence top is in the minority spin, and the conduction bottom in the other.", "At their nearest, the two edges' k-points lie 0.29 Å⁻¹ apart.", "The gap with spin–orbit coupling is HSE06's, less the 0.01 eV that the coupling takes from the gap in r²SCAN+U on this structure.", "The remaining notes are on the crystal's structure and ground state.", "The crystal's structure is within 0.1 Å of space group R3.", "The crystal's relaxation began in space group R3 with 36 atoms in the primitive cell, and didn't keep that symmetry."]}, "run_times": {"this_property": ["HSE06 single point with band energies (36 atoms, 3×3×3 k-mesh, bands at 8 k-points, spin-polarised): 4.2 min on 32 vCPUs (AMD EPYC)."]}}